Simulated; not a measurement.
{"formula": "Pb3Zr2TiO9", "space_group": "Cm", "property": "phonon spectrum", "method": {"name": "harmonic phonons by finite displacements in r²SCAN", "program": "Our DFT code for the forces and phonopy 4.13 for the interpolation, with our own scripts for the force constants and sums", "known_error": "In our tests of r²SCAN, 11 of 136 crystals with a measured structure had an imaginary mode, and in 7 crystals whose lowest mode was at 20i to 73i cm⁻¹, VASP's lay within 9 cm⁻¹ of it."}, "notes": ["The force constants are from frozen waves at 10 distinct wavevectors, on a superlattice that is at least 11 Å across.", "The LO–TO splitting is from Born charges and ε∞ found by perturbation theory in our DFT code with r²SCAN.", "The optical frequencies at Γ are without the shift of the longitudinal modes.", "The zone's boundary is listed only where a wave doubles the cell.", "The dispersion's lines are in the reciprocal axes of the conventional cell, and run from Γ up to the wave that doubles the primitive cell. A point with * is interpolated, which is least sure for the lowest branches, and can make a real mode imaginary. At ζ = 0 the longitudinal modes have their shift for that direction.", "A negative frequency is an imaginary one.", "Wavevectors q are in the reciprocal axes of the conventional cell.", "The vibrations are calculated without spin–orbit coupling, which can shift them with such heavy atoms.", "The remaining notes are on the crystal's structure and ground state.", "In a wide-gap oxide of Ti, V, Nb, Ta, Mo or W, the gap in r²SCAN is typically 0 to 15% below the measured edge of absorption, by our tests.", "With spin–orbit coupling a gap in r²SCAN is usually too narrow, so it needn't be nearer the real one than the gap without."], "caution": "Some of these results are doubtful; see the notes after them.", "values": {"has_imaginary_modes": true, "most_imaginary_frequency_cm-1": -49, "most_imaginary_at": "q = (1, 0, 1/2)", "highest_frequency_cm-1": 806, "optical_frequencies_at_gamma_cm-1": [31, 40, 63, 66, 76, 83, 84, 92, 117, 123, 127, 137, 156, 178, 188, 205, 213, 222, 235, 237, 238, 246, 267, 270, 275, 295, 314, 316, 317, 325, 344, 419, 459, 494, 502, 510, 516, 551, 562, 598, 703, 727], "highest_longitudinal_frequency_at_gamma_cm-1": 734, "frequencies_at_zone_boundary_cm-1": {"q = (1, 0, 1/2)": [-49, -4, 29, 40, 45, 51, 58, 64, 81, 84, 96, 104, 150, 157, 159, 178, 185, 207, 217, 222, 224, 251, 275, 283, 286, 291, 306, 312, 327, 338, 347, 357, 363, 394, 404, 416, 518, 533, 571, 572, 575, 621, 774, 792, 806], "q = (1, 0, 0)": [-34, 28, 36, 42, 46, 53, 57, 61, 81, 88, 93, 105, 135, 150, 164, 173, 178, 185, 217, 233, 248, 267, 275, 276, 282, 290, 300, 317, 326, 340, 351, 357, 368, 383, 406, 419, 501, 544, 572, 572, 575, 621, 771, 795, 806], "q = (1/2, 1/2, 1/2)": [22, 40, 42, 52, 61, 63, 73, 79, 82, 83, 130, 137, 146, 162, 173, 180, 186, 205, 217, 235, 242, 249, 255, 257, 269, 277, 290, 300, 305, 316, 326, 330, 381, 409, 417, 438, 513, 518, 529, 545, 558, 603, 745, 748, 773], "q = (1/2, 1/2, 0)": [26, 39, 40, 56, 57, 63, 73, 78, 90, 103, 126, 128, 133, 145, 171, 183, 195, 207, 225, 228, 234, 252, 255, 262, 270, 283, 290, 298, 300, 318, 328, 331, 377, 408, 430, 434, 502, 517, 527, 549, 559, 603, 737, 761, 769], "q = (0, 0, 1/2)": [30, 32, 36, 38, 39, 61, 63, 73, 90, 94, 95, 123, 127, 135, 145, 166, 176, 179, 187, 221, 234, 237, 239, 247, 259, 261, 283, 294, 313, 316, 316, 326, 342, 399, 411, 462, 492, 505, 509, 550, 557, 597, 685, 700, 733]}, "dispersion_cm-1": {"(ζ, 0, 0)": {"ζ = 0": [0, 0, 0, 31, 40, 63, 66, 83, 84, 87, 92, 117, 123, 127, 138, 164, 178, 188, 207, 215, 222, 235, 237, 244, 251, 270, 275, 288, 312, 314, 316, 317, 325, 417, 440, 463, 494, 502, 510, 531, 551, 581, 692, 704, 727], "ζ = 1/2": [6, 36, 36, 42, 50, 62, 76, 85, 90, 104, 121, 129, 140, 151, 163, 182, 187, 196, 207, 221, 227, 231, 233, 238, 261, 264, 282, 302, 317, 322, 338, 344, 349, 402, 435, 457, 514, 540, 545, 549, 566, 584, 737, 762, 772], "ζ = 1": [-34, 28, 36, 42, 46, 53, 57, 61, 81, 88, 93, 105, 135, 150, 164, 173, 178, 185, 217, 233, 248, 267, 275, 276, 282, 290, 300, 317, 326, 340, 351, 357, 368, 383, 406, 419, 501, 544, 572, 572, 575, 621, 771, 795, 806]}, "(0, ζ, 0)": {"ζ = 0": [0, 0, 0, 31, 40, 63, 66, 76, 84, 92, 115, 117, 127, 137, 141, 156, 178, 196, 205, 213, 229, 235, 238, 246, 259, 267, 275, 294, 295, 314, 316, 325, 344, 388, 419, 459, 495, 503, 516, 551, 562, 598, 703, 704, 727], "ζ = 1/2": [34, 43, 44, 54, 56, 58, 73, 76, 78, 104, 126, 131, 144, 161, 164, 175, 202, 213, 226, 232, 236, 245, 249, 255, 261, 267, 288, 294, 305, 318, 326, 342, 372, 382, 394, 426, 509, 540, 554, 568, 571, 615, 742, 760, 770], "ζ = 1": [-34, 28, 36, 42, 46, 53, 57, 61, 81, 88, 93, 105, 135, 150, 164, 173, 178, 185, 217, 233, 248, 267, 275, 276, 282, 290, 300, 317, 326, 340, 351, 357, 368, 383, 406, 419, 501, 544, 572, 572, 575, 621, 771, 795, 806]}, "(0, 0, ζ)": {"ζ = 0": [0, 0, 0, 31, 40, 63, 66, 83, 84, 91, 116, 117, 123, 127, 139, 156, 178, 188, 206, 222, 235, 237, 238, 246, 252, 270, 275, 295, 314, 316, 317, 323, 344, 392, 419, 460, 494, 502, 510, 550, 556, 598, 680, 703, 734], "ζ = 1/4*": [19, 20, 31, 36, 39, 54, 71, 78, 85, 93, 105, 120, 127, 131, 141, 158, 179, 187, 194, 221, 234, 237, 238, 247, 256, 264, 280, 294, 313, 316, 316, 324, 343, 395, 416, 461, 493, 504, 509, 550, 557, 597, 682, 702, 734], "ζ = 1/2": [30, 32, 36, 38, 39, 61, 63, 73, 90, 94, 95, 123, 127, 135, 145, 166, 176, 179, 187, 221, 234, 237, 239, 247, 259, 261, 283, 294, 313, 316, 316, 326, 342, 399, 411, 462, 492, 505, 509, 550, 557, 597, 685, 700, 733]}}, "density_of_states": {"bin_width_cm-1": 50, "percent_of_modes": [8, 13, 8, 10, 11, 11, 10, 4, 5, 1, 7, 5, 1, 0, 3, 4, 0], "percent_imaginary": 0.2}, "mean_frequency_cm-1": null, "zero_point_energy_meV_per_atom": null, "vibrational_entropy_J_per_K_mol_atoms": null, "isochoric_heat_capacity_J_per_K_mol_atoms": null}, "structure": {"cell": {"a": 5.96, "b": 5.84, "c": 12.179, "beta": 90.65}, "sites": [["Pb", "2a", 0, 0, 0], ["Pb", "2a", 0.0036, 0, 0.3425], ["Pb", "2a", 0.0024, 0, 0.6864], ["Zr", "2a", 0.4472, 0, 0.1843], ["Zr", "2a", 0.4486, 0, 0.5276], ["Ti", "2a", 0.4715, 0, 0.8564], ["O", "2a", 0.3997, 0, 0.0159], ["O", "2a", 0.403, 0, 0.7053], ["O", "2a", 0.4046, 0, 0.3602], ["O", "4b", 0.1586, 0.2517, 0.8633], ["O", "4b", 0.1656, 0.2363, 0.1965], ["O", "4b", 0.1679, 0.2369, 0.5393]], "relaxed_in": "r²SCAN", "starting_structure": "a calculated one from the Materials Project"}, "ground_state": {"method": "r²SCAN", "program": "our DFT code", "energy_above_hull_meV_per_atom": 32, "magnetic_order": "none"}, "notes_on_the_results": {"notes": ["There are imaginary modes at 2 of the 10 wavevectors that were calculated. The lowest calculated mode is 49i cm⁻¹ at q = (1, 0, 1/2). It has 99% of its kinetic energy on O. O moves furthest. So the crystal would distort at 0 K, unless zero-point motion prevents it. Heat can make such a structure stable, which harmonic phonons can't show.", "The sums over the modes don't count as values, since they need every mode to be real. With every imaginary mode, which is 0.2% of all, taken as a real one of the same size, the sums over the zone give a mean frequency of 286 cm⁻¹, a zero-point energy of 53.3 meV per atom, and at 298 K an entropy of 27.2 and a heat capacity of 20.6 J/(K·mol of atoms). The lowest gap in the spectrum runs from 472 to 493 cm⁻¹."]}, "run_times": {"this_property": ["Our DFT code, r²SCAN single point (15 atoms, 128 k-points): 35 s on 4 vCPUs (AMD EPYC).", "Our DFT code, r²SCAN single point, 329 runs: from 9 s (15 atoms, 128 k-points) to 69 s (60 atoms, 32 k-points) on 16 vCPUs (AMD EPYC), summing to 2.9 h.", "Our DFT code, r²SCAN DFPT permittivity and Born charges with their ground state (15 atoms, 50 k-points, further k-points of its own for the field's response): 29 s on 16 vCPUs (AMD EPYC).", "phonopy, phonon spectrum and thermal properties from given force constants (15 atoms): 5 s on 4 vCPUs (AMD EPYC).", "phonopy, phonon density of states from given force constants (15 atoms): 2 s on 4 vCPUs (AMD EPYC).", "phonopy, phonon dispersion from given force constants (15 atoms): 2 s on 4 vCPUs (AMD EPYC).", "Together these used 46 vCPU-hours."]}}